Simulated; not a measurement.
{"formula": "Sr2Pd3AuZn4", "space_group": "P-4m2", "property": "Bader charges", "method": {"name": "r²SCAN, with Bader's analysis of the density", "program": "our DFT code", "known_error": "In our tests on over 100 crystals, our DFT code's and VASP's mean charges of an element differed by 0.01 e in the median, and by about 0.3 e at most, in perchlorates, where our DFT code's match a calculation with all the electrons."}, "notes": ["Sites are numbered by element in the order of the structure's list, and are given only where an element's atoms differ by 0.05 e or more.", "A Bader charge is not an oxidation state: in a salt it's usually smaller, and in an alloy it also counts how the atoms share the space.", "Our own script averages the atoms' charges, and gives any maximum of the density on a bond between two like atoms of a non-metal or metalloid to those atoms.", "Electrons between the atoms, as in an electride, count as an atom's unless the density has a maximum there.", "The values leave out spin–orbit coupling."], "values": {"mean_charges_e": {"Sr": 1.43, "Pd": -0.87, "Au": -0.86, "Zn": 0.15}, "charges_of_unlike_sites_e": {"Pd1": -0.64, "Pd2": -0.98}, "mean_basin_volumes_Å3": {"Sr": 18.8, "Pd": 24.3, "Au": 25.3, "Zn": 16.3}}, "structure": {"cell": {"a": 4.449, "c": 10.145}, "sites": [["Sr", "2g", 0, 0.5, 0.2484], ["Pd", "1a", 0, 0, 0], ["Pd", "2g", 0, 0.5, 0.6208], ["Au", "1b", 0.5, 0.5, 0], ["Zn", "1c", 0.5, 0.5, 0.5], ["Zn", "1d", 0, 0, 0.5], ["Zn", "2g", 0, 0.5, 0.8694]], "relaxed_in": "r²SCAN", "starting_structure": "a calculated one from the Alexandria database"}, "ground_state": {"method": "r²SCAN", "program": "our DFT code", "energy_above_hull_meV_per_atom": 46, "magnetic_order": "none"}, "run_times": {"this_property": ["Our DFT code, r²SCAN single point with Bader charges (10 atoms, 432 k-points): 41 s on 4 vCPUs (AMD EPYC)."]}}